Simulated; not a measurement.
{"formula": "Ca6PdSi2", "space_group": "P-62m", "property": "orbital make-up of the electronic states", "method": {"name": "r²SCAN, with Löwdin's projections of the states", "program": "our DFT code", "known_error": "In our tests on 61 crystals, our DFT code and VASP agreed within 0.05 eV on a centre and 1 point on a share nine times in ten, but another choice of orbitals often changes a share by 10 to 60% of itself, and typically moves a centre by 0.1 eV, or by 0.3 for an early metal's d and 0.7 for a metal's p."}, "notes": ["Our DFT code projects the states on free atoms' orbitals, made orthogonal by Löwdin's method, and our own script averages over energy, so counts and shares are approximate.", "A shell's centre is the mean energy of the middle 80% of its filled states, over all its element's atoms, and its marks are the means around their 10% and 90% points. Its count includes its share of the bonds, so a formally empty shell has one too.", "Energies are from the Fermi level, and states are counted down to −12 eV, or −17 for Si 3p. A shell may have gaps between its marks, so its centre is a mean and needn't be a level. Weight in a distant band can pull a mark far out, and the centre too.", "Densities of states are of both spins, and are converged to about 5%, except beside narrow peaks and in dips. Those at the Fermi level are averaged over about 0.1 eV, so beside a steep edge they take in its tail.", "The rest of the states lies in shells that aren't named, such as most elements' outer s, or in no orbital, as between the atoms. Most metals' empty p shells aren't projected on, so their neighbours' counts and shares take in part of that weight.", "The empty d shell of Ca is projected on for the shares, and not for the counts.", "The d shell of Ca is wide enough to take in part of the neighbours' states, so its weight at the Fermi level can be too high.", "The remaining notes are on the crystal's structure and ground state.", "r²SCAN can give a metal moments that are too large, or that the real one lacks, and can choose the wrong order."], "caution": "The crystal's structure or ground state is in some doubt; see the notes after the results.", "values": {"filled_shells": {"Pd 4d": {"electrons_per_atom": 9.7, "centre_eV": -2.92, "lower_mark_eV": -3.1, "upper_mark_eV": -2.7}, "Si 3p": {"electrons_per_atom": 4.3, "centre_eV": -1.25, "lower_mark_eV": -2.4, "upper_mark_eV": -0.3}}, "states_at_the_fermi_level_per_eV_per_atom": 0.72, "mean_states_per_eV_per_atom_in_ranges_from_the_fermi_level": {"−1.5 to 0 eV": 0.63, "−0.3 to 0 eV": 0.73, "0 to 0.3 eV": 0.31, "0 to 1.5 eV": 0.53}, "shares_at_the_fermi_level_percent": {"Ca 3d": 42, "Si 3p": 35, "the rest": 22}, "states_at_the_fermi_level_per_eV_per_atom_of_its_element": {"Ca 3d": 0.46, "Pd 4d": 0.021, "Si 3p": 1.13}}, "structure": {"cell": {"a": 7.943, "c": 4.533}, "sites": [["Ca", "3f", 0.4191, 0, 0], ["Ca", "3g", 0.7423, 0, 0.5], ["Pd", "1a", 0, 0, 0], ["Si", "2d", "1/3", "2/3", 0.5]], "relaxed_in": "r²SCAN", "starting_structure": "a calculated one from the Open Quantum Materials Database"}, "ground_state": {"method": "r²SCAN", "program": "our DFT code", "energy_above_hull_meV_per_atom": 105, "magnetic_order": "ferromagnetic", "kind_of_order_is_decided_in_this_method": false}, "notes_on_the_results": {"notes": ["Within 1.5 eV of the Fermi level the density of states, per eV and atom and averaged over about 0.1 eV, is highest (1.84) at the upper end of that range. Within 1.5 eV of the Fermi level it is lowest (0.15) at +0.80 eV.", "The remaining notes are on the crystal's structure and ground state.", "The magnetic order is undecided, since the lowest states are too close to rank with confidence."]}, "run_times": {"this_property": ["Our DFT code, r²SCAN single point with density of states, 4 runs (18 atoms, 800-point k-mesh for the density of states, spin-polarised): from 83 s (100 k-points) to 7.5 min (384 k-points) on 16 vCPUs (AMD EPYC), summing to 17 min.", "Of these, the runs added for the analysis of the shells (methods run: r²SCAN) used 2.4 vCPU-hours.", "Of these, the runs added for the analysis of the Fermi level (methods run: r²SCAN) used 2.3 vCPU-hours.", "A calculation may also rest on runs that weren't added for it."]}}